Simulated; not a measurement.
{"formula": "La6AsP2S3", "space_group": "C2/m", "property": "orbital make-up of the electronic states", "method": {"name": "r²SCAN+rVV10, with Löwdin's projections of the states", "program": "our DFT code", "known_error": "In our tests on 61 crystals, our DFT code and VASP agreed within 0.05 eV on a centre and 1 point on a share nine times in ten, but another choice of orbitals often changes a share by 10 to 60% of itself, and typically moves a centre by 0.1 eV, or by 0.3 for an early metal's d and 0.7 for a metal's p."}, "notes": ["Our DFT code projects the states on free atoms' orbitals, made orthogonal by Löwdin's method, and our own script averages over energy, so counts and shares are approximate.", "A shell's centre is the mean energy of the middle 80% of its filled states, over all its element's atoms, and its marks are the means around their 10% and 90% points. Its count includes its share of the bonds, so a formally empty shell has one too.", "Energies are from the Fermi level, and states are counted down to −12 eV, or −17 for La 5d, As 4s, As 4p, P 3p and S 3p. A shell may have gaps between its marks, so its centre is a mean and needn't be a level. Weight in a distant band can pull a mark far out, and the centre too.", "Densities of states are of both spins, and are converged to about 5%, except beside narrow peaks and in dips. Those at the Fermi level are averaged over about 0.1 eV, so beside a steep edge they take in its tail.", "The rest of the states lies in shells that aren't named, such as most elements' outer s, or in no orbital, as between the atoms. Most metals' empty p shells aren't projected on, so their neighbours' counts and shares take in part of that weight.", "The d shell of La is wide enough to take in part of the neighbours' states, so its weight in the filled states and at the Fermi level can be too high.", "The f shell of La is empty in the free atom, so its count is mixed in from other states, and its weight in the filled states and at the Fermi level depends much on the projection."], "values": {"filled_shells": {"La 5d": {"electrons_per_atom": 2.0, "centre_eV": null, "lower_mark_eV": null, "upper_mark_eV": -0.4}, "La 4f": {"electrons_per_atom": 0.2, "centre_eV": -2.44, "lower_mark_eV": -5.1, "upper_mark_eV": -0.2}, "As 4s": {"electrons_per_atom": 1.4, "centre_eV": -10.48, "lower_mark_eV": -10.5, "upper_mark_eV": -10.4}, "As 4p": {"electrons_per_atom": 3.7, "centre_eV": -2.5, "lower_mark_eV": -3.3, "upper_mark_eV": -2.1}, "P 3p": {"electrons_per_atom": 3.8, "centre_eV": -2.59, "lower_mark_eV": -3.3, "upper_mark_eV": -2.2}, "S 3p": {"electrons_per_atom": 4.6, "centre_eV": -4.43, "lower_mark_eV": -4.9, "upper_mark_eV": -3.4}}, "states_at_the_fermi_level_per_eV_per_atom": 0.36, "mean_states_per_eV_per_atom_in_ranges_from_the_fermi_level": {"−1.5 to 0 eV": 0.17, "−0.3 to 0 eV": 0.32, "0 to 0.3 eV": 0.39, "0 to 1.5 eV": 0.68}, "shares_at_the_fermi_level_percent": {"La 5d": 74, "La 4f": 13, "S 3p": 4, "P 3p": 3, "As 4p": 2, "the rest": 5}, "states_at_the_fermi_level_per_eV_per_atom_of_its_element": {"La 5d": 0.53, "La 4f": 0.093, "As 4s": 0.001, "As 4p": 0.078, "P 3p": 0.063, "S 3p": 0.052}}, "structure": {"cell": {"a": 18.416, "b": 4.235, "c": 8.451, "beta": 102.91}, "sites": [["La", "4i", 0.1678, 0, 0.0881], ["La", "4i", 0.1681, 0, 0.5806], ["La", "4i", 0.4984, 0, 0.7469], ["As", "2a", 0, 0, 0], ["P", "4i", 0.3331, 0, 0.6664], ["S", "2c", 0, 0, 0.5], ["S", "4i", 0.334, 0, 0.1667]], "relaxed_in": "r²SCAN+rVV10", "starting_structure": "a calculated one from the Alexandria database"}, "ground_state": {"method": "r²SCAN+rVV10", "program": "our DFT code", "energy_above_hull_meV_per_atom": 2, "magnetic_order": "none"}, "notes_on_the_results": {"notes": ["Part of La 5d lies far down, among the s bands, which pull its lower mark down to −8.9 eV, and can pull its centre too, which comes out at −3.24 eV, so neither is given as a value.", "Within 1.5 eV of the Fermi level the density of states, per eV and atom and averaged over about 0.1 eV, is highest (1.10) at the upper end of that range. Unaveraged, it is under 0.002, as in a gap or a very light band, from about −1.77 to −1.37 eV."]}, "run_times": {"this_property": ["Our DFT code, r²SCAN+rVV10 single point with density of states (12 atoms, 405 k-points, 2,048-point k-mesh for the density of states): 1.9 min on 16 vCPUs (AMD EPYC)."]}}